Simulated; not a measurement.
{"material": "amorphous Si₇₆Zr₂₄ oxynitride with 68% N", "family": "silicate glasses and oxynitrides", "design": {"base": "Si", "second": "Zr", "second_percent": 24, "third": null, "third_percent": 0, "fourth": null, "fourth_percent": 0, "nitrogen": 68}, "nominal_atomic_percent": {"N": 40.72, "O": 19.16, "Si": 30.49, "Zr": 9.63}, "method": "One cell of this glass, which learned potentials quenched from the melt and DFT then relaxed. One cell's values scatter about the glass's. Springs kept the hot anions from pairing. So fast a quench leaves more disorder than a real glass has, and the composition may really crystallise or unmix. VASP then calculated the cells in r²SCAN+rVV10 at one k-point, without spin. A cell counts as relaxed if no force is over 0.15 eV/Å. A learned potential proposes how the ions follow a strain or a field, and directions in which it slides are pinned. That can leave one cell's modulus a fifth too high. The moduli are Voigt's averages, an upper bound. Neighbours are counted within 1.32 times the cation's usual distance to its three nearest anions, and their means are over the cations. The mean bond length averages each kind of bond's median. The formation energy is from the elements' crystals and molecules, whose runs had their own cutoff and k-meshes, with no correction. The electrons' responses are plain r²SCAN's. The spectrum is of independent electrons on a finer mesh, with the empty bands raised by HSE06's shift. Tauc's line is fitted where α is 30,000 to 200,000 per cm, and no gap is given where it ends well below the cells' lowest transitions. The index is at 633 nm, from ε∞ in a finite field, with that spectrum's dispersion.", "check_against_measurements": {"summary": "Against measurements on dense films and bulk glasses of oxides and oxynitrides, this method's mean error, and its root-mean-square error in a change, were: density 1% low and 5% (45 cases); Young's modulus 18% low and 21% (29 cases); index 1% high and 3% (34 cases); dielectric constant κ 3% low and 37% (76 cases); Tauc gap 13% low and 23% (31 cases, and 1 with no value). Over amorphous materials of all sorts, they were 1% high and 2% for 50 bond lengths, and 1% high and 13% for 53 coordination numbers. No formation energy or thermal conductivity was compared.", "properties": {"density": {"bar": "met", "least_change_taken_as_resolved": "12%"}, "Young's modulus": {"bar": "missed, with an error in a change of 21% (23% among films), against a bar of 11% and 64% for predicting no change", "least_change_taken_as_resolved": "26%"}, "refractive index": {"bar": "missed, with an error in a change of 4.1% among films, against a bar of 3.5% and 19% for predicting no change", "least_change_taken_as_resolved": "7%"}, "dielectric constant κ": {"bar": "missed, with an error in a change of 37% (45% among films), against a bar of 15% and 90% for predicting no change", "least_change_taken_as_resolved": "45%"}, "Tauc gap": {"bar": "missed, with an error in a change of 23%, against a bar of 9% and 39% for predicting no change", "least_change_taken_as_resolved": "26%"}, "mean bond length": {"bar": "missed, with an error in a change of 2.7% among films, against a bar of 2% and 22% for predicting no change", "least_change_taken_as_resolved": "4%"}, "mean coordination number": {"bar": "missed, with an error in a change of 13% (15% among films), against a bar of 10% and 69% for predicting no change", "least_change_taken_as_resolved": "17%"}}}, "atoms_in_the_cell": {"N": 42, "O": 19, "Si": 31, "Zr": 10}, "density_g_per_cm3": 3.652, "youngs_modulus_gpa": 149.319, "mean_coordination": 4.463, "mean_bond_length_angstrom": 1.861, "formation_energy_ev_per_atom": -1.739, "static_dielectric_constant": 12.674, "refractive_index": 2.117, "tauc_gap_ev": 3.31, "bulk_modulus_gpa": 108.943, "shear_modulus_gpa": 58.715, "electronic_dielectric_constant": 4.29, "hse06_gap_between_levels_at_gamma_ev": 2.816, "failures": [], "structure_from_the_learned_potential": {"cubic_cell_side_angstrom": 10.701, "positions_angstrom": {"N": [[0.951, 8.162, 3.488], [4.159, 1.199, 4.099], [7.273, 7.525, 5.252], [6.118, 9.737, 3.797], [0.971, 3.153, 10.212], [10.689, 3.695, 7.719], [10.101, 5.7, 9.468], [3.339, 3.615, 2.839], [5.051, 3.635, 6.834], [9.091, 2.772, 9.819], [5.962, 7.116, 2.721], [1.332, 2.052, 4.066], [3.275, 8.166, 8.522], [1.59, 5.458, 3.957], [8.235, 10.009, 8.594], [9.381, 1.634, 6.458], [2.065, 5.411, 8.904], [5.132, 10.41, 9.71], [2.972, 4.734, 6.19], [10.288, 10.119, 0.056], [2.79, 10.621, 8.416], [10.384, 0.073, 2.888], [1.46, 7.653, 10.389], [2.824, 7.486, 5.661], [2.842, 1.646, 6.311], [4.266, 6.427, 10.329], [0.453, 6.125, 6.597], [9.038, 4.198, 5.43], [6.533, 7.824, 9.211], [4.919, 9.305, 6.901], [9.068, 7.691, 10.433], [7.184, 5.391, 9.696], [2.893, 2.798, 8.434], [0.505, 1.053, 8.377], [7.747, 10.36, 5.603], [5.01, 6.442, 7.457], [4.752, 1.246, 1.39], [7.34, 5.04, 3.646], [7.768, 3.567, 7.67], [0.141, 6.014, 1.462], [8.788, 2.05, 3.725], [6.92, 2.345, 5.328]], "O": [[10.391, 9.539, 5.427], [3.367, 3.97, 0.184], [5.736, 4.61, 1.294], [8.507, 6.919, 7.632], [8.379, 4.154, 1.3], [6.067, 2.547, 2.94], [2.291, 10.125, 4.811], [5.319, 9.468, 1.398], [10.56, 8.98, 8.491], [6.122, 1.235, 7.48], [5.107, 5.753, 4.897], [0.267, 3.608, 2.736], [6.447, 2.676, 9.837], [10.171, 1.879, 1.443], [2.804, 10.132, 0.538], [7.994, 0.38, 0.969], [9.75, 6.502, 3.852], [3.658, 8.477, 3.244], [8.8, 8.878, 3.438]], "Si": [[7.566, 9.047, 4.483], [6.431, 6.368, 4.201], [2.755, 6.875, 9.572], [4.645, 5.201, 6.333], [2.381, 3.849, 9.642], [10.513, 1.858, 3.135], [8.301, 1.271, 5.23], [9.688, 0.315, 1.299], [7.898, 3.554, 4.286], [10.688, 6.864, 10.698], [7.684, 3.649, 9.399], [4.426, 2.305, 2.767], [1.768, 3.716, 3.488], [9.366, 9.21, 9.667], [8.502, 6.504, 9.247], [3.376, 3.203, 6.872], [2.422, 8.565, 4.311], [0.467, 6.502, 3.073], [6.48, 2.779, 6.929], [0.488, 5.303, 8.132], [3.93, 7.79, 6.974], [10.369, 9.342, 3.801], [5.614, 6.426, 9.242], [10.599, 2.551, 9.05], [2.153, 1.335, 7.913], [1.883, 5.935, 5.631], [2.557, 1.05, 4.737], [4.154, 9.706, 8.482], [4.335, 10.542, 0.551], [9.306, 3.298, 6.832], [5.206, 8.616, 2.787]], "Zr": [[1.456, 9.716, 9.771], [5.435, 0.331, 5.553], [7.016, 8.46, 7.489], [9.883, 10.46, 7.136], [7.314, 5.686, 1.566], [4.012, 5.265, 1.44], [6.868, 0.774, 9.483], [10.272, 3.958, 0.777], [6.535, 0.713, 2.333], [9.212, 6.206, 5.676]]}}, "structure_relaxed_by_dft": {"cubic_cell_side_angstrom": 10.675, "positions_angstrom": {"N": [[0.964, 8.139, 3.481], [4.209, 1.27, 4.137], [7.232, 7.484, 5.215], [6.116, 9.712, 3.786], [0.886, 3.162, 10.139], [10.581, 3.7, 7.661], [10.02, 5.713, 9.436], [3.401, 3.646, 2.891], [5.024, 3.631, 6.815], [8.992, 2.666, 9.762], [5.926, 7.089, 2.67], [1.358, 2.05, 4.037], [3.263, 8.173, 8.545], [1.593, 5.455, 3.934], [8.251, 9.959, 8.553], [9.354, 1.607, 6.432], [2.01, 5.422, 8.851], [5.182, 10.417, 9.714], [2.95, 4.737, 6.185], [10.333, 10.108, 0.026], [2.825, 10.612, 8.418], [10.428, 0.066, 2.85], [1.476, 7.612, 10.42], [2.799, 7.483, 5.672], [2.812, 1.665, 6.328], [4.271, 6.394, 10.291], [0.398, 6.087, 6.533], [8.891, 4.102, 5.304], [6.658, 7.711, 9.194], [4.934, 9.269, 6.922], [9.058, 7.704, 10.43], [7.154, 5.338, 9.686], [2.894, 2.821, 8.467], [0.518, 1.058, 8.345], [7.741, 10.259, 5.64], [4.993, 6.437, 7.446], [4.895, 1.292, 1.46], [7.258, 5.01, 3.592], [7.714, 3.562, 7.61], [0.107, 5.98, 1.456], [8.698, 1.935, 3.672], [6.852, 2.224, 5.334]], "O": [[10.418, 9.564, 5.395], [3.108, 4.117, 0.323], [5.642, 4.585, 1.276], [8.484, 6.874, 7.568], [8.306, 4.053, 1.322], [6.206, 2.64, 2.984], [2.371, 10.116, 4.8], [5.329, 9.457, 1.387], [10.592, 8.944, 8.472], [6.097, 1.19, 7.489], [5.064, 5.763, 4.881], [0.274, 3.601, 2.733], [6.371, 2.68, 9.762], [10.167, 1.882, 1.43], [2.844, 10.222, 0.561], [8.036, 0.355, 0.94], [9.703, 6.489, 3.823], [3.665, 8.428, 3.235], [8.791, 8.89, 3.418]], "Si": [[7.553, 8.999, 4.468], [6.388, 6.342, 4.153], [2.743, 6.841, 9.563], [4.618, 5.2, 6.319], [2.305, 3.884, 9.64], [10.497, 1.85, 3.124], [8.27, 1.201, 5.232], [9.737, 0.307, 1.27], [7.669, 3.426, 4.149], [10.644, 6.841, 10.669], [7.635, 3.633, 9.338], [4.522, 2.365, 2.812], [1.794, 3.712, 3.479], [9.387, 9.193, 9.642], [8.373, 6.572, 9.232], [3.349, 3.216, 6.886], [2.433, 8.549, 4.309], [0.453, 6.484, 3.057], [6.425, 2.734, 6.923], [0.419, 5.304, 8.095], [3.906, 7.785, 6.991], [10.373, 9.326, 3.779], [5.615, 6.383, 9.218], [10.515, 2.533, 8.983], [2.164, 1.348, 7.933], [1.855, 5.93, 5.619], [2.594, 1.08, 4.739], [4.197, 9.714, 8.499], [4.395, 10.59, 0.579], [9.229, 3.278, 6.737], [5.207, 8.611, 2.766]], "Zr": [[1.534, 9.653, 9.768], [5.438, 0.303, 5.553], [7.041, 8.428, 7.423], [9.932, 10.437, 7.127], [7.258, 5.625, 1.515], [3.969, 5.359, 1.519], [6.931, 0.803, 9.487], [10.206, 3.941, 0.781], [6.678, 0.727, 2.366], [9.124, 6.09, 5.613]]}}, "run_times": ["melt and quench on the learned potential PET-MAD-S 1.6 (with VASP's single points, to correct its pressure), 6 runs (100 to 102 atoms): 6,027 to 6,650 s each on 4 vCPUs (AMD EPYC).", "r²SCAN+rVV10 relaxation in VASP, 6 runs (100 to 102 atoms): 252 to 966 s each on 16 vCPUs (AMD EPYC).", "r²SCAN response to a field in VASP, 4 runs (100 to 102 atoms): 755 to 1,667 s each on 16 vCPUs (AMD EPYC, Intel Xeon).", "r²SCAN+rVV10 force constants in VASP, 4 runs (100 to 102 atoms): 371 to 671 s each on 16 vCPUs (AMD EPYC).", "r²SCAN+rVV10 elastic constants in VASP, 6 runs (100 to 102 atoms): 619 to 1,012 s each on 16 vCPUs (AMD EPYC).", "HSE06 levels in VASP, 4 runs (100 to 102 atoms): 94 to 198 s each on 16 vCPUs (AMD EPYC, Intel Xeon).", "r²SCAN optical spectrum in VASP, 4 runs (100 to 102 atoms): 404 to 729 s each on 16 vCPUs (AMD EPYC)."]}